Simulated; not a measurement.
{"formula": "Sr2NiO4", "space_group": "Fd-3m", "property": "magnetocrystalline anisotropy and orbital moments", "method": {"name": "r²SCAN with spin–orbit coupling, by second variation with a local stand-in for r²SCAN's exchange–correlation kernel in the spins' response", "program": "dft", "known_error": "On 20 ferromagnetic metals in our tests, given their measured structures and orders, it had the measured easy direction for 15 and the anisotropy constant within a factor of two for 10, but another order can reverse its sign."}, "notes": ["The finest k-mesh has 216 points, with 123 empty bands and a smearing of 0.1 eV.", "By its cubic symmetry the crystal has no anisotropy of second order.", "The remaining notes are on the crystal's structure and ground state.", "r²SCAN+U can choose the wrong magnetic order, or give one to a crystal that really has none."], "caution": "The crystal's structure or ground state is in some doubt; see the notes after the results.", "values": {"anisotropy_constant_MJ_per_m3": null}, "structure": {"origin_choice": 2, "cell": {"a": 9.508}, "sites": [["Sr", "16c", 0, 0, 0], ["Ni", "8b", 0.375, 0.375, 0.375], ["O", "32e", 0.2619, 0.2619, 0.2619]], "relaxed_in": "r²SCAN+U (U = 2.4 eV on Ni)", "starting_structure": "a calculated one from the Open Quantum Materials Database"}, "ground_state": {"method": "r²SCAN+U", "program": "dft", "energy_above_hull_meV_per_atom": 444, "magnetic_order": "ferromagnetic"}, "notes_on_the_results": {"notes": ["None of the figures below is given as a value, since it is an oxide or a halide that comes out as a metal, which is often false and then spoils the anisotropy.", "Spin–orbit coupling is added to the collinear state by second variation. In r²SCAN the spin moments within atomic spheres are Ni 2.03, O 0.40 μB. This calculation leaves out the U, so its moments and gap differ from the ground state's. The net spin moment gives μ₀M = 0.43 T.", "Orbital moments within atomic spheres, in second variation, with the spins along a, and positive where parallel to the atom's spin: Ni 0.085; O 0.002 μB.", "The remaining notes are on the crystal's structure and ground state.", "Another structure of this formula, one built by analogy with a form of Sr₂FeO₄, in space group I4/mmm, lies 411 meV per atom below the crystal.", "The Ni ions lie on a symmetry axis and, by a rough count from the net moment, may have their d level partly filled. Uniform strains that split it led to no clearly lower state, but no run started from a Jahn–Teller distortion that alternates from ion to ion. So r²SCAN+U could have missed a gap that needs such a distortion, or an order of the orbitals or charges.", "The crystal comes out as a metal with its U, which suits insulators: a U favours moments, and an order of charges or orbitals that would open a gap can be missed."]}, "run_times": {"this_property": ["r²SCAN single point with force-theorem magnetic anisotropy (14 atoms, 6×6×6 k-mesh, spin-polarised): 32 s on 4 vCPUs (AMD EPYC)."]}}